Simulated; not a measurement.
{"formula": "Cs3HSe2O8", "space_group": "C2/m", "property": "infrared spectrum", "method": {"name": "r²SCAN, from the harmonic vibrations at Γ and the Born charges", "program": "dft", "known_error": "In our tests of r²SCAN on 200 measured infrared and Raman lines of 41 crystals, half of the frequencies were within 1.6% and nine in ten within 7%, soft ones worst, but no intensity was compared with a measurement."}, "notes": ["By symmetry, the optical modes are 11Ag + 7Bg, seen in Raman spectra alone; and 8Au + 13Bu, seen in infrared spectra alone.", "Only a few kinds of bond are examined in naming a mode's motion, so it may also stretch others.", "The lines are at their harmonic, transverse frequencies, and a negative one is imaginary. Stability away from Γ wasn't calculated. Intensities are areas, averaged over directions and for a mole of the formula as it's written. A relative one has the largest as 100, and is null where symmetry forbids the line. Brackets give the direction of the field that is absorbed. Only the main shares of the kinetic energy are given.", "The remaining notes are on the crystal's structure and ground state.", "The gap in r²SCAN is typically 20 to 30% too narrow, by our tests."], "caution": "Some of these results are doubtful; see the notes after them.", "values": {"infrared_active_lines": 21, "strongest_line_cm-1": null, "as_calculated_for_the_unstable_structure": {"strongest_line_cm-1": null, "its_intensity_km_per_mol": null, "total_intensity_km_per_mol": 11980, "highest_polar_longitudinal_frequency_cm-1": 1556, "lines": [{"frequency_cm-1": -618, "symmetry": "Bu (⊥ b)", "relative_intensity": 100, "raman_active": false, "kinetic_energy": "H 70%, O 17%", "motion": "stretches O–H antisymmetrically"}, {"frequency_cm-1": 49, "symmetry": "Bu (⊥ b)", "relative_intensity": 0, "raman_active": false, "kinetic_energy": "Cs 83%"}, {"frequency_cm-1": 50, "symmetry": "Ag", "relative_intensity": null, "raman_active": true, "kinetic_energy": "Cs 98%"}, {"frequency_cm-1": 59, "symmetry": "Au (∥ b)", "relative_intensity": 0, "raman_active": false, "kinetic_energy": "Cs 91%"}, {"frequency_cm-1": 60, "symmetry": "Bg", "relative_intensity": null, "raman_active": true, "kinetic_energy": "Cs 68%, Se 16%, O 16%"}, {"frequency_cm-1": 62, "symmetry": "Bu (⊥ b)", "relative_intensity": 0, "raman_active": false, "kinetic_energy": "Cs 63%, O 19%, Se 18%"}, {"frequency_cm-1": 68, "symmetry": "Ag", "relative_intensity": null, "raman_active": true, "kinetic_energy": "Cs 79%"}, {"frequency_cm-1": 71, "symmetry": "Bg", "relative_intensity": null, "raman_active": true, "kinetic_energy": "O 43%, Se 34%, Cs 23%", "motion": "turns HSe₂O₈ groups"}, {"frequency_cm-1": 82, "symmetry": "Bu (⊥ b)", "relative_intensity": 0, "raman_active": false, "kinetic_energy": "Cs 75%"}, {"frequency_cm-1": 84, "symmetry": "Au (∥ b)", "relative_intensity": 0, "raman_active": false, "kinetic_energy": "O 47%, Cs 36%, Se 16%"}, {"frequency_cm-1": 87, "symmetry": "Bu (⊥ b)", "relative_intensity": 1, "raman_active": false, "kinetic_energy": "Cs 53%, O 24%, Se 23%"}, {"frequency_cm-1": 91, "symmetry": "Ag", "relative_intensity": null, "raman_active": true, "kinetic_energy": "Se 46%, O 36%, Cs 18%", "motion": "turns HSe₂O₈ groups"}, {"frequency_cm-1": 96, "symmetry": "Bg", "relative_intensity": null, "raman_active": true, "kinetic_energy": "O 89%"}, {"frequency_cm-1": 102, "symmetry": "Au (∥ b)", "relative_intensity": 0, "raman_active": false, "kinetic_energy": "O 75%", "motion": "bends HSe₂O₈ groups"}, {"frequency_cm-1": 104, "symmetry": "Bg", "relative_intensity": null, "raman_active": true, "kinetic_energy": "O 98%"}, {"frequency_cm-1": 115, "symmetry": "Bu (⊥ b)", "relative_intensity": 0, "raman_active": false, "kinetic_energy": "O 82%", "motion": "bends HSe₂O₈ groups"}, {"frequency_cm-1": 122, "symmetry": "Au (∥ b)", "relative_intensity": 0, "raman_active": false, "kinetic_energy": "O 99%", "motion": "bends HSe₂O₈ groups"}, {"frequency_cm-1": 122, "symmetry": "Ag", "relative_intensity": null, "raman_active": true, "kinetic_energy": "O 48%, Se 47%", "motion": "bends HSe₂O₈ groups"}, {"frequency_cm-1": 233, "symmetry": "Ag", "relative_intensity": null, "raman_active": true, "kinetic_energy": "O 89%", "motion": "bends HSe₂O₈ groups"}, {"frequency_cm-1": 319, "symmetry": "Bg", "relative_intensity": null, "raman_active": true, "kinetic_energy": "O 100%", "motion": "bends HSe₂O₈ groups"}, {"frequency_cm-1": 322, "symmetry": "Bu (⊥ b)", "relative_intensity": 0, "raman_active": false, "kinetic_energy": "O 98%", "motion": "bends HSe₂O₈ groups"}, {"frequency_cm-1": 322, "symmetry": "Au (∥ b)", "relative_intensity": 0, "raman_active": false, "kinetic_energy": "O 99%", "motion": "bends HSe₂O₈ groups"}, {"frequency_cm-1": 363, "symmetry": "Ag", "relative_intensity": null, "raman_active": true, "kinetic_energy": "O 82%, Se 18%", "motion": "bends HSe₂O₈ groups"}, {"frequency_cm-1": 389, "symmetry": "Au (∥ b)", "relative_intensity": 3, "raman_active": false, "kinetic_energy": "O 76%, Se 24%", "motion": "bends HSe₂O₈ groups"}, {"frequency_cm-1": 389, "symmetry": "Bu (⊥ b)", "relative_intensity": 2, "raman_active": false, "kinetic_energy": "O 76%, Se 22%", "motion": "bends HSe₂O₈ groups"}, {"frequency_cm-1": 394, "symmetry": "Bg", "relative_intensity": null, "raman_active": true, "kinetic_energy": "O 77%, Se 23%", "motion": "bends HSe₂O₈ groups"}, {"frequency_cm-1": 416, "symmetry": "Ag", "relative_intensity": null, "raman_active": true, "kinetic_energy": "O 80%, Se 20%", "motion": "bends HSe₂O₈ groups"}, {"frequency_cm-1": 435, "symmetry": "Bu (⊥ b)", "relative_intensity": 6, "raman_active": false, "kinetic_energy": "O 85%", "motion": "bends HSe₂O₈ groups"}, {"frequency_cm-1": 598, "symmetry": "Ag", "relative_intensity": null, "raman_active": true, "kinetic_energy": "O 93%", "motion": "stretches O–H symmetrically"}, {"frequency_cm-1": 793, "symmetry": "Bu (⊥ b)", "relative_intensity": 2, "raman_active": false, "kinetic_energy": "O 87%", "motion": "stretches Se–O"}, {"frequency_cm-1": 801, "symmetry": "Ag", "relative_intensity": null, "raman_active": true, "kinetic_energy": "O 91%", "motion": "stretches Se–O"}, {"frequency_cm-1": 863, "symmetry": "Ag", "relative_intensity": null, "raman_active": true, "kinetic_energy": "O 92%", "motion": "stretches Se–O symmetrically"}, {"frequency_cm-1": 881, "symmetry": "Bg", "relative_intensity": null, "raman_active": true, "kinetic_energy": "O 78%, Se 22%", "motion": "stretches Se–O antisymmetrically"}, {"frequency_cm-1": 887, "symmetry": "Au (∥ b)", "relative_intensity": 11, "raman_active": false, "kinetic_energy": "O 77%, Se 23%", "motion": "stretches Se–O antisymmetrically"}, {"frequency_cm-1": 896, "symmetry": "Bu (⊥ b)", "relative_intensity": 14, "raman_active": false, "kinetic_energy": "O 76%, Se 23%", "motion": "stretches Se–O antisymmetrically"}, {"frequency_cm-1": 897, "symmetry": "Ag", "relative_intensity": null, "raman_active": true, "kinetic_energy": "O 77%, Se 23%", "motion": "stretches Se–O antisymmetrically"}, {"frequency_cm-1": 933, "symmetry": "Bu (⊥ b)", "relative_intensity": 4, "raman_active": false, "kinetic_energy": "O 66%, H 18%, Se 16%", "motion": "stretches Se–O symmetrically"}, {"frequency_cm-1": 1179, "symmetry": "Au (∥ b)", "relative_intensity": 2, "raman_active": false, "kinetic_energy": "H 97%", "motion": "bends HSe₂O₈ groups"}, {"frequency_cm-1": 1554, "symmetry": "Bu (⊥ b)", "relative_intensity": 0, "raman_active": false, "kinetic_energy": "H 96%", "motion": "bends HSe₂O₈ groups"}]}}, "structure": {"cell": {"a": 10.932, "b": 6.382, "c": 8.458, "beta": 112.09}, "sites": [["Cs", "2a", 0, 0, 0], ["Cs", "4i", 0.1973, 0, 0.609], ["H", "2b", 0, 0.5, 0], ["Se", "4i", 0.4301, 0, 0.2358], ["O", "4i", 0.2893, 0, 0.2608], ["O", "4i", 0.3961, 0, 0.0214], ["O", "8j", 0.0165, 0.2875, 0.3112]], "relaxed_in": "r²SCAN", "starting_structure": "a calculated one from the Materials Project"}, "ground_state": {"method": "r²SCAN", "program": "dft", "energy_above_hull_meV_per_atom": 0, "magnetic_order": "none"}, "notes_on_the_results": {"notes": ["The mode at 618i cm⁻¹ would give the strongest line if its frequency were real. No line or strength counts as a value, since the structure is unstable.", "The Born charges, as means over directions and each element's atoms, are 1.37 for Cs, 1.00 for H, 3.14 for Se and −1.42 for O. A line's dipole needn't follow from the mean Born charges, since their principal values run from 0.00 to 2.69 for H and from −2.72 to −0.92 for O.", "An imaginary frequency means that in r²SCAN the crystal would distort along that vibration. Moving the atoms along the vibration at 618i cm⁻¹ would lower the space group to Cm.", "A proton lies in a short hydrogen bond, which harmonic vibrations describe poorly."]}, "run_times": {"this_property": ["r²SCAN DFPT Γ-point phonons, permittivity and Born charges with their ground state (14 atoms, 30 k-points, further k-points of its own for the field's response): 32 s on 16 vCPUs (Intel Xeon)."]}}